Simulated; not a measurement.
{"formula": "Sc3RuZn8", "space_group": "P3m1", "property": "Mössbauer parameters", "of": {"nucleus": "99Ru"}, "method": {"name": "r²SCAN", "program": "dft", "known_error": "In our tests its isomer shifts missed 11 measured ones by 0.06 mm/s on average, of a range of 1.9."}, "notes": ["The parameters are for atoms at rest. Velocities are for the γ ray of 89.4 keV. The coupling is eQVzz, for the excited level's tabulated quadrupole moment Q of +231 mb (Stone, IAEA, INDC(NDS)-0833, 2021).", "The isomer shift is against Ru metal, from the density at the nucleus by a straight line that is fitted to the measured shifts of 11 sites. Four of those are complex ions, which we calculated in salts of our own choice. We haven't compared this nucleus's calculated couplings with measured ones."], "structure": {"cell": {"a": 5.072, "c": 8.351}, "sites": [["Sc", "1a", 0, 0, 0], ["Sc", "1a", 0, 0, 0.3771], ["Sc", "1b", "1/3", "2/3", 0.5464], ["Ru", "1b", "1/3", "2/3", 0.8657], ["Zn", "1c", "2/3", "1/3", 0.4523], ["Zn", "1c", "2/3", "1/3", 0.9465], ["Zn", "3d", 0.4957, 0.5043, 0.1925], ["Zn", "3d", 0.8366, 0.1634, 0.7067]], "relaxed_in": "r²SCAN", "starting_structure": "a calculated one from the Alexandria database"}, "values": {"sites": {"Ru": {"isomer_shift_mm_per_s": -0.62, "quadrupole_coupling_mm_per_s": 0.1, "Vzz_1e21_V_per_m2": 1.32, "asymmetry": 0, "Vzz_axis": "along c (towards a neighbouring Sc)"}}}, "ground_state": {"method": "r²SCAN", "program": "dft", "energy_above_hull_meV_per_atom": 29, "magnetic_order": "none"}, "notes_on_the_results": {"notes": ["By Löwdin's projections, Ru's d orbitals hold 7.78 electrons, and dxy + dx²−y² − (dxz + dyz)/2 − dz² is −0.10, with z along the axis of Vzz. These counts move charge from anions to cations, so they compare only between sites with like neighbours, and to about 0.03 electron. A positive imbalance makes Vzz more positive, but uneven p orbitals, which aren't counted, often outweigh it."]}, "run_times": {"this_property": ["r²SCAN single point with electric field gradients (12 atoms, 1,352 k-points): 25 s on 16 vCPUs (AMD EPYC).", "r²SCAN single point with electric field gradients (12 atoms, 576 k-points): 46 s on 4 vCPUs (AMD EPYC).", "r²SCAN single point (12 atoms, 576 k-points): 52 s on 4 vCPUs (AMD EPYC).", "Together these used 13 vCPU-minutes."]}}